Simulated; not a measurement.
{"formula": "Ca2Au3In", "space_group": "Fmmm", "property": "Mössbauer parameters", "of": {"nucleus": "197Au"}, "method": {"name": "r²SCAN", "program": "dft", "known_error": "Those of linear gold(I) were 11 to 38% too small, and those of square-planar gold(III) up to 1.9 mm/s off, most of all where the measured one is near zero."}, "notes": ["Spin–orbit coupling is left out, which can move the gradients at and beside Au and In. In our tests it moved some heavy elements' by next to nothing, and Bi's in Bi₂Se₃ by over half.", "The line was fitted to shifts from −1.47 to +2.45 mm/s, so one outside that range may be further off."], "values": {"sites": {"Au1": {"isomer_shift_mm_per_s": null, "quadrupole_splitting_mm_per_s": 2.8, "Vzz_1e21_V_per_m2": 25.6, "asymmetry": 0.45, "Vzz_axis": "along a"}, "Au2": {"isomer_shift_mm_per_s": null, "quadrupole_splitting_mm_per_s": 3.27, "Vzz_1e21_V_per_m2": 29.7, "asymmetry": 0.47, "Vzz_axis": "along a"}}}, "structure": {"cell": {"a": 7.123, "b": 9.549, "c": 16.374}, "sites": [["Ca", "8f", 0.25, 0.25, 0.25], ["Ca", "8g", 0.2409, 0, 0], ["Au", "8i", 0, 0, 0.1673], ["Au", "16m", 0, 0.2471, 0.4156], ["In", "8i", 0, 0, 0.3334]], "relaxed_in": "r²SCAN", "starting_structure": "a calculated one from the Alexandria database"}, "ground_state": {"method": "r²SCAN", "program": "dft", "energy_above_hull_meV_per_atom": 57, "magnetic_order": "none"}, "notes_on_the_results": {"notes": ["The parameters are for atoms at rest. Velocities are for the γ ray of 77.3 keV. The splitting has the sign of eQVzz, for the ground level's tabulated quadrupole moment Q of +547 mb (Stone, IAEA, INDC(NDS)-0833, 2021). A site's number counts its element's sites in the structure's order.", "At Au1 the isomer shift comes out as +4.30 mm/s.", "At Au2 the isomer shift comes out as +4.37 mm/s.", "By Löwdin's projections in the DFT code, Au1's d orbitals hold 9.69 electrons, and dxy + dx²−y² − (dxz + dyz)/2 − dz² is −0.02, with z along the axis of Vzz; Au2's d orbitals hold 9.71 electrons, and dxy + dx²−y² − (dxz + dyz)/2 − dz² is −0.05, with z along the axis of Vzz. These counts move charge from anions to cations, so they compare only between sites with like neighbours, and to about 0.03 electron. A positive imbalance makes Vzz more positive, but uneven p orbitals, which aren't counted, often outweigh it.", "The isomer shift is against a source in Pt, from the density at the nucleus by a straight line that is fitted to the measured shifts of 12 sites. It misses those by nearly a fifth of their range, so the shift isn't given as a value."]}, "run_times": {"this_property": ["r²SCAN single point with electric field gradients (12 atoms, 720 k-points): 76 s on 4 vCPUs (Intel Xeon).", "r²SCAN single point with electric field gradients on a coarser k-mesh as a check (12 atoms, 320 k-points): 50 s on 4 vCPUs (Intel Xeon).", "r²SCAN single point (12 atoms, 320 k-points): 13 s on 16 vCPUs (AMD EPYC).", "Together these used 12 vCPU-minutes."]}}